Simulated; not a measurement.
{"formula": "C4H2F2N2O3", "space_group": "P2_12_12_1", "property": "spin–orbit splittings at the band edges", "method": {"name": "r²SCAN with spin–orbit coupling", "program": "dft", "known_error": "In our tests on 11 semiconductors with no atom heavier than tellurium, r²SCAN's split-off energies were typically 5% under the measured ones (in Carrier and Wei, arXiv:cond-mat/0403409), while its gaps are usually too narrow, and its spin splittings have had only one test against measurement (Sakano et al., arXiv:1205.3005)."}, "notes": ["The bands, and so the gap, were made self-consistent with spin–orbit coupling, with no atom moved.", "Coordinates of k are in the reciprocal axes of the conventional cell.", "The remaining notes are on the crystal's structure and ground state.", "In a crystal of molecules, the gap in r²SCAN+rVV10 was typically 35 to 45% narrower than by G₀W₀ in our tests."], "values": {"r²SCAN_gap_without_the_coupling_eV": 3.69, "r²SCAN_gap_with_the_coupling_eV": 3.69, "valence_top_at": "Γ", "conduction_bottom_at": "near k = (0, 0.33, 0)", "valence_spin_splitting_meV": 0, "valence_spin_splitting_coefficient_α_eV_Å": "under 0.05", "conduction_spin_splitting_meV": 0}, "structure": {"cell": {"a": 6.437, "b": 7.722, "c": 10.728}, "sites": [["C", "4a", 0.001, 0.1627, 0.0757], ["C", "4a", 0.1514, 0.2028, 0.1825], ["C", "4a", 0.1519, 0.9079, 0.6893], ["C", "4a", 0.1786, 0.884, 0.0507], ["H", "4a", 0.0494, 0.1512, 0.6444], ["H", "4a", 0.0961, 0.454, 0.5281], ["O", "4a", 0.0025, 0.8622, 0.7497], ["O", "4a", 0.1317, 0.7661, 0.454], ["O", "4a", 0.1827, 0.7427, 0.0012], ["N", "4a", 0.019, 1.0001, 0.0281], ["N", "4a", 0.1668, 0.0638, 0.6315], ["F", "4a", 0.0425, 0.1667, 0.2893], ["F", "4a", 0.1996, 0.3712, 0.1851]], "relaxed_in": "r²SCAN+rVV10", "starting_structure": "a measured one from the Crystallography Open Database"}, "ground_state": {"method": "r²SCAN+rVV10", "program": "dft", "energy_above_hull_meV_per_atom": 155, "magnetic_order": "none"}, "notes_on_the_results": {"notes": ["Without the coupling, neither edge is a threefold level that lies clear of the other bands, so no split-off energy is given.", "Spins at the valence edge: the band's two branches lie within 1 meV of each other. Near Γ they have no splitting that is linear in k, or one with a coefficient under 0.05 eV Å.", "Spins at the conduction edge: the band's two branches lie within 1 meV of each other. The edge lies 0.136 Å⁻¹ from the zone-boundary point k = (0, 0.5, 0), where time reversal makes them meet, and 12 meV lower than the band there. That is more than the splitting, so the edge has been moved by something else, and no Rashba coefficient describes it.", "The remaining notes are on the crystal's structure and ground state.", "Its volume ends 7% smaller than in the measured structure from which it began. The calculation leaves out thermal and zero-point expansion."]}, "run_times": {"this_property": ["r²SCAN single point (52 atoms, 24 k-points): 14 s on 4 vCPUs (AMD EPYC).", "r²SCAN single point (52 atoms, 72 k-points): 21 s on 16 vCPUs (Intel Xeon).", "r²SCAN single point with band energies, 2 runs (52 atoms, 24 k-points): 28 s (bands at 22 k-points) and 43 s (bands at 42 k-points) on 16 vCPUs (Intel Xeon).", "r²SCAN+SOC single point with band energies (52 atoms, 24 k-points, with a search for the band edges): 31 min on 16 vCPUs (AMD EPYC).", "Together these used 8.7 vCPU-hours."]}}